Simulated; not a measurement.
{"material": "amorphous SiO₂/largely crystalline HfO₂ with an oxide layer of 75% Sr and 25% Ca", "family": "dipole layers between amorphous silica and largely crystalline hafnia", "design": {"dopant": "Sr", "codopant": "Ca", "share": 25}, "added_cations_1e14_per_cm2": {"Ca": 1.81, "Sr": 5.44}, "method": "Learned potentials made this structure. NEP89 quenched the two films, and PET-MAD relaxed them, and then, with every mass set to 25 u, melted the middle of the stack at 5000 K, held it at 3200 K for 4.5 ps, cooled it to 1400 K in 9 ps and then to 100 K, and relaxed it. r²SCAN at 500 eV (PAW, Γ point, dipole correction) then relaxed it for up to 12 steps, towards 0.12 eV/Å. Atoms tagged 0 stayed where the potentials put them, and those tagged 2 moved as one body. The undoped stacks' and crystalline oxides' values were calculated beforehand in the DFT code, with the same PAW files. A threshold shift is the vacuum step of a blank, which is the same stack with a layer of HfO₂, less this stack's.", "check_against_measurements": "This method missed its check: for six elements, differences between mean shifts were 0.32 V off, where 0.25 was allowed and predicting no change gives 0.44. That supports a large change's direction, and not its size. The other quantities are unchecked. No measured shift was compared for Ca. Measured with Sr alone, in other stacks: the most negative of five caps of unknown dose (Kirsch et al., Applied Physics Letters, 2008), whose shifts were 0.25 to 0.6 V in size (Sivasubramani et al., VLSI Symposium 2007).", "limits": "There is no silicon channel, gate metal or fixed charge, and the layer was put at the interface by hand. The potentials have no explicit long-range electrostatics. PET-MAD's energies favour large dipoles more than r²SCAN's do, so it probably exaggerates differences between layers. The slab's free faces can set its gap. The melt's height is fixed by an assumed volume for each oxide, which the added thickness mostly repeats.", "note": "This is one small glass. Its step scatters from glass to glass by 0.6 to 1.2 V, depending on the layer, so only the mean of many is a prediction. A state's shares are as the DFT code divides it among the atoms, and another division would give other shares.", "zero_of_the_shifts": "The blank only adds HfO₂ to HfO₂, which should shift nothing, yet its vacuum step lies 0.26 ± 0.05 V from that of the stack with no layer, for an unknown cause. So the zero of these shifts is unsure by about that much, and those from the blank were mostly more negative than the measured ones.", "threshold_shift_of_all_cells_V": {"mean": -1.085, "standard_error": 0.088, "cells": 127, "mean_from_the_stack_with_no_layer": -0.816}, "r2SCAN": {"vacuum_step_hafnia_less_silica_eV": -0.104, "slab_gap_eV": 3.823, "highest_filled_state_shares": {"O": 0.95, "Si": 0.0, "Hf": 0.04, "Sr": 0.0, "Ca": 0.0}, "lowest_empty_state_shares": {"O": 0.64, "Si": 0.08, "Hf": 0.1, "Sr": 0.13, "Ca": 0.05}, "threshold_shift_V": -1.754, "largest_force_left_eV_per_angstrom": 0.312, "dopants": {"Ca": {"effective_coordination_number": 5.7, "oxygen_bond_angstrom": 2.348, "share_of_its_oxygens_on_Si": 0.69, "share_of_its_oxygens_on_Hf": 0.46}, "Sr": {"effective_coordination_number": 4.48, "oxygen_bond_angstrom": 2.485, "share_of_its_oxygens_on_Si": 0.58, "share_of_its_oxygens_on_Hf": 0.5}}, "Si_O_Si_bridges": 41, "oxygens_on_one_Si": 14, "O_O_bonds": 0}, "structure_from_the_learned_potentials": {"cell_angstrom": [10.5, 10.5, 29.0], "elements": "O O Si O Si O O O O O Si Si O O O O O O O Si O O Si O O O O O Si O O O O Si O Si O Si O O Si O O O Si O O O Si O Si Si Si Si Si O O O O O O O O O Si Si Si Si O Si O Si Hf O O O Hf Hf O O O O O O Hf Hf O O O O O O O O O O O O O O O Hf Hf O O Hf Hf O O Hf Hf O O O Hf O O Hf Hf Hf O Hf O O O O O Hf O O Hf Hf O Hf O O O O Hf Hf O O Hf Hf O Sr O Sr O O Sr Ca O Sr O O Ca O Sr Sr", "tags": "0001001101111000001110110011010100000101011001001011111111001111100000001122122121212221211112212222221121111222212211221121211222112111121211121111111111111111", "positions_angstrom": [[3.497, 2.172, 6.415], [4.709, 10.22, 8.742], [0.591, 2.062, 8.777], [7.335, 2.501, 9.45], [2.102, 1.363, 6.425], [1.678, 7.81, 5.317], [0.595, 2.124, 10.383], [4.201, 1.412, 13.019], [9.574, 1.588, 8.433], [8.62, 0.635, 10.743], [6.894, 3.982, 9.851], [9.356, 5.251, 11.43], [5.686, 4.053, 10.946], [1.025, 2.388, 5.76], [9.637, 4.157, 6.508], [4.038, 8.484, 5.969], [7.383, 0.137, 8.384], [5.687, 0.768, 6.575], [4.912, 8.318, 10.857], [4.746, 5.148, 11.719], [10.196, 6.269, 10.475], [10.448, 8.305, 9.05], [4.603, 0.994, 9.775], [8.254, 4.499, 10.577], [1.365, 6.654, 7.698], [8.922, 6.267, 8.129], [8.17, 7.852, 10.302], [2.317, 7.819, 10.017], [2.509, 8.99, 6.075], [7.062, 1.683, 12.84], [2.26, 10.498, 5.55], [3.209, 1.228, 10.573], [4.19, 7.248, 8.346], [8.236, 1.189, 9.252], [9.948, 6.637, 5.782], [6.011, 10.142, 7.716], [7.526, 5.428, 6.088], [4.007, 7.474, 9.944], [5.747, 3.474, 6.49], [2.064, 10.246, 12.529], [4.978, 2.168, 7.03], [8.624, 5.864, 12.724], [9.585, 2.194, 12.632], [4.911, 2.234, 8.673], [9.001, 5.64, 6.637], [0.354, 7.063, 13.252], [5.216, 6.1, 6.45], [1.629, 1.094, 7.974], [0.432, 2.704, 11.873], [0.963, 3.523, 8.137], [9.488, 6.597, 14.037], [9.268, 7.208, 9.403], [5.652, 0.752, 12.66], [8.117, 2.608, 17.454], [2.81, 1.097, 12.193], [3.911, 5.93, 10.541], [3.472, 4.756, 12.666], [0.166, 4.318, 11.869], [6.573, 4.87, 8.543], [2.074, 9.091, 7.628], [5.875, 9.961, 13.584], [5.668, 0.704, 10.992], [8.852, 10.182, 13.132], [1.802, 2.363, 12.611], [8.484, 1.001, 12.341], [6.244, 4.941, 6.936], [4.938, 7.596, 6.978], [1.471, 7.997, 8.623], [6.199, 8.6, 7.25], [1.042, 6.544, 6.099], [1.518, 5.007, 5.815], [0.704, 3.779, 6.535], [9.968, 9.138, 19.38], [2.107, 2.108, 16.656], [6.524, 6.445, 21.868], [10.024, 3.922, 21.678], [6.502, 4.493, 19.021], [8.274, 5.33, 22.16], [8.27, 9.209, 23.613], [3.156, 10.407, 18.012], [6.524, 3.921, 21.676], [8.203, 1.866, 16.031], [3.024, 6.445, 21.869], [1.271, 7.958, 19.886], [4.773, 5.331, 22.16], [1.272, 0.082, 22.145], [8.277, 6.77, 23.68], [1.364, 10.453, 20.018], [10.023, 1.202, 21.86], [6.851, 2.27, 18.506], [8.301, 4.827, 19.943], [8.202, 10.194, 20.011], [4.739, 5.015, 19.996], [4.771, 9.21, 23.617], [4.774, 6.77, 23.683], [2.765, 5.217, 18.044], [6.521, 9.173, 21.664], [4.772, 3.956, 23.629], [10.024, 6.448, 21.858], [4.771, 1.514, 23.674], [10.024, 9.176, 21.662], [6.524, 7.92, 23.25], [4.48, 6.454, 17.825], [4.807, 10.385, 20.042], [3.024, 9.171, 21.663], [4.339, 5.345, 14.535], [10.12, 3.962, 19.541], [1.261, 5.2, 20.087], [5.321, 3.756, 14.935], [1.272, 5.33, 22.158], [10.024, 7.918, 23.245], [1.274, 3.956, 23.63], [1.273, 1.514, 23.676], [1.323, 2.708, 19.453], [3.024, 7.919, 23.251], [3.022, 1.197, 21.858], [4.73, 7.84, 19.454], [3.97, 3.032, 16.492], [10.023, 2.664, 23.258], [6.523, 2.663, 23.256], [7.776, 4.194, 17.218], [1.402, 1.046, 18.252], [8.272, 3.956, 23.632], [8.511, 7.725, 14.633], [3.022, 3.921, 21.675], [6.303, 9.668, 17.767], [6.49, 6.406, 18.344], [4.772, 0.081, 22.144], [1.268, 6.769, 23.68], [6.523, 1.198, 21.862], [5.291, 0.882, 18.358], [2.977, 3.943, 19.601], [8.273, 1.514, 23.678], [3.062, 9.032, 19.531], [10.339, 10.444, 17.851], [5.088, 4.48, 17.429], [9.565, 5.348, 15.052], [1.272, 9.209, 23.616], [1.233, 6.655, 18.416], [8.273, 0.084, 22.145], [2.834, 4.46, 15.399], [2.839, 7.79, 17.749], [6.718, 8.69, 19.561], [3.023, 2.663, 23.254], [9.548, 2.518, 18.229], [6.831, 8.052, 12.295], [10.404, 5.131, 17.938], [4.046, 9.5, 15.819], [4.916, 1.256, 16.392], [5.618, 5.949, 12.831], [8.046, 9.978, 15.559], [1.79, 5.996, 11.764], [4.645, 6.925, 15.811], [0.612, 3.837, 16.029], [10.333, 7.825, 17.688], [3.984, 2.486, 18.645], [8.602, 6.421, 17.3], [8.424, 7.777, 19.344], [0.135, 9.104, 11.857], [7.62, 3.73, 14.512]]}, "structure_after_r2SCAN": {"cell_angstrom": [10.5, 10.5, 29.0], "elements": "O O Si O Si O O O O O Si Si O O O O O O O Si O O Si O O O O O Si O O O O Si O Si O Si O O Si O O O Si O O O Si O Si Si Si Si Si O O O O O O O O O Si Si Si Si O Si O Si Hf O O O Hf Hf O O O O O O Hf Hf O O O O O O O O O O O O O O O Hf Hf O O Hf Hf O O Hf Hf O O O Hf O O Hf Hf Hf O Hf O O O O O Hf O O Hf Hf O Hf O O O O Hf Hf O O Hf Hf O Sr O Sr O O Sr Ca O Sr O O Ca O Sr Sr", "tags": "0001001101111000001110110011010100000101011001001011111111001111100000001122122121212221211112212222221121111222212211221121211222112111121211121111111111111111", "positions_angstrom": [[3.497, 2.172, 6.415], [4.709, 10.22, 8.742], [0.591, 2.062, 8.777], [7.422, 2.549, 9.413], [2.102, 1.363, 6.425], [1.678, 7.81, 5.317], [0.658, 2.045, 10.377], [4.317, 1.511, 12.97], [9.574, 1.588, 8.433], [8.645, 0.589, 10.705], [6.885, 3.975, 9.845], [9.337, 5.266, 11.454], [5.583, 3.887, 10.792], [1.025, 2.388, 5.76], [9.637, 4.157, 6.508], [4.038, 8.484, 5.969], [7.383, 0.137, 8.384], [5.687, 0.768, 6.575], [4.917, 8.302, 10.832], [4.816, 5.093, 11.553], [10.187, 6.218, 10.438], [10.448, 8.305, 9.05], [4.62, 1.008, 9.764], [8.083, 4.63, 10.723], [1.365, 6.654, 7.698], [8.922, 6.267, 8.129], [8.137, 7.835, 10.211], [2.317, 7.811, 10.008], [2.509, 8.99, 6.075], [7.198, 1.47, 12.853], [2.26, 10.498, 5.55], [3.25, 1.28, 10.578], [4.19, 7.248, 8.346], [8.236, 1.189, 9.252], [9.948, 6.637, 5.782], [6.011, 10.142, 7.716], [7.526, 5.428, 6.088], [3.996, 7.456, 9.937], [5.747, 3.474, 6.49], [2.112, 10.377, 12.558], [4.978, 2.168, 7.03], [8.912, 6.007, 12.82], [9.713, 1.934, 12.673], [4.911, 2.234, 8.673], [9.001, 5.64, 6.637], [0.85, 6.871, 13.111], [5.216, 6.1, 6.45], [1.629, 1.094, 7.974], [0.434, 2.6, 11.87], [0.963, 3.523, 8.137], [10.119, 6.31, 14.026], [9.284, 7.192, 9.396], [5.715, 0.737, 12.583], [9.472, 2.178, 17.437], [2.899, 1.192, 12.206], [3.913, 5.88, 10.434], [3.684, 4.7, 12.632], [0.048, 4.178, 11.766], [6.573, 4.87, 8.543], [2.074, 9.091, 7.628], [5.764, 9.842, 13.33], [5.735, 0.761, 10.92], [8.988, 9.88, 12.995], [1.856, 2.469, 12.602], [8.584, 0.758, 12.335], [6.244, 4.941, 6.936], [4.938, 7.596, 6.978], [1.471, 7.997, 8.623], [6.199, 8.6, 7.25], [1.042, 6.544, 6.099], [1.518, 5.007, 5.815], [0.704, 3.779, 6.535], [11.36, 8.782, 19.178], [3.22, 1.849, 16.449], [7.916, 6.152, 21.622], [11.416, 3.629, 21.433], [7.876, 4.165, 18.849], [9.666, 5.037, 21.915], [9.662, 8.916, 23.368], [4.462, 10.167, 17.799], [7.916, 3.628, 21.431], [9.518, 1.443, 16.015], [4.416, 6.152, 21.624], [2.65, 7.617, 19.601], [6.166, 5.038, 21.914], [2.664, -0.211, 21.9], [9.669, 6.477, 23.435], [2.719, 10.125, 19.781], [11.415, 0.909, 21.614], [8.14, 1.932, 18.41], [9.694, 4.578, 19.715], [9.626, 9.93, 19.77], [6.114, 4.709, 19.748], [6.163, 8.917, 23.372], [6.166, 6.476, 23.438], [4.228, 4.901, 17.831], [7.913, 8.88, 21.419], [6.164, 3.663, 23.384], [11.416, 6.154, 21.613], [6.164, 1.221, 23.429], [11.416, 8.883, 21.417], [7.917, 7.627, 23.005], [5.901, 6.122, 17.551], [6.192, 10.114, 19.772], [4.416, 8.878, 21.418], [4.993, 5.214, 14.305], [11.5, 3.69, 19.3], [2.626, 4.936, 19.82], [5.985, 3.607, 14.532], [2.665, 5.037, 21.913], [11.416, 7.625, 23.0], [2.666, 3.663, 23.385], [2.665, 1.221, 23.431], [2.673, 2.421, 19.32], [4.416, 7.626, 23.005], [4.415, 0.904, 21.613], [6.136, 7.577, 19.151], [5.017, 2.886, 16.293], [11.416, 2.37, 23.012], [7.915, 2.37, 23.011], [9.215, 3.766, 17.148], [2.667, 0.799, 18.086], [9.664, 3.663, 23.387], [9.548, 7.353, 15.09], [4.414, 3.628, 21.429], [7.661, 9.509, 17.528], [7.86, 6.019, 18.07], [6.164, -0.212, 21.899], [2.661, 6.476, 23.435], [7.915, 0.904, 21.616], [6.513, 0.657, 18.047], [4.316, 3.668, 19.411], [9.665, 1.221, 23.433], [4.426, 8.725, 19.28], [11.682, 10.079, 17.619], [6.523, 4.117, 17.094], [10.327, 4.857, 14.69], [2.664, 8.916, 23.371], [2.63, 6.324, 18.092], [9.665, -0.209, 21.899], [3.661, 4.354, 15.402], [4.222, 7.5, 17.507], [8.053, 8.536, 19.323], [4.415, 2.37, 23.009], [10.9, 2.073, 18.203], [6.923, 8.06, 12.174], [11.823, 4.745, 17.619], [5.161, 9.211, 15.65], [6.096, 1.166, 16.116], [5.845, 5.923, 12.46], [9.816, 9.531, 16.057], [1.902, 5.642, 11.623], [5.786, 6.61, 15.533], [1.53, 3.36, 15.589], [11.708, 7.485, 17.409], [5.221, 2.234, 18.385], [9.937, 6.069, 17.123], [9.723, 7.563, 18.983], [0.44, 8.947, 11.861], [8.285, 3.282, 14.842]]}, "run_times": ["melt and quench of 2 cells with the learned potential PET-MAD, 64 runs (160 atoms): 2,532 to 5,174 s each on 4 vCPUs (AMD EPYC, Intel Xeon).", "r²SCAN relaxation, 127 runs (160 atoms): 103 to 1,049 s each on 16 vCPUs (AMD EPYC, Intel Xeon).", "HSE06 single point, 4 runs (160 atoms): 415 to 643 s each on 16 vCPUs (AMD EPYC)."]}